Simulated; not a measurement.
{"material": "amorphous Sc₀.₇Si₀.₃O₁.₄₁N₀.₁₆ on Ge", "family": "amorphous insulators on silicon, germanium and other cubic channels", "design": {"channel": "Ge", "host": "Sc", "guest": "Si", "share": 0.3, "nitrogen": 0.1}, "what": "one cell of amorphous Sc₀.₇Si₀.₃O₁.₄₁N₀.₁₆", "formula": "Sc31N7O62Si13", "method": "Quenched from the melt with the learned potential PET-MAD, which also gave the vibrations, and relaxed with its cell in r²SCAN (our DFT code). The gap with vibrations is from one snapshot, so its difference from the gap at rest is noisy. A gap is at Γ. It passes over one filled level for every 20 anions, and up to as many empty ones that are spread over fewer than ten atoms. The number of empty levels that are passed over is 1 in r²SCAN, 0 in HSE06, and in dielectric-dependent PBE0 0 at rest and 0 in the snapshot. So those four gaps may not all end on the same level. With no empty level passed over in each, and the same filled ones, the gaps would be 4.03, 5.07, 6.00 and 5.72 eV. Our DFT code is version 0.2.0, and VASP is version 6.6.1, in our patched build r10. PET-MAD gives forces in two ways, as the gradient of its energy and by a quicker direct prediction, which needn't agree with it. This cell was quenched with the gradient, and the glasses in the method's own check against measurements with the direct forces. The optical permittivity is from r²SCAN in VASP.", "check_against_measurements": {"summary": "This method failed its check, against internal photoemission from one group on 12 channels and photoemission from seven groups on silicon. Between channels, a change in the insulator's conduction edge over the channel's valence edge was 0.68 eV off (root mean square), where 0.5 was allowed and predicting no change gives 0.70. A change of insulator was 0.69 eV off for electrons, against 0.64, and 0.87 for holes, against 0.92. Without silica, both were about twice as far off as predicting no change. Against internal photoemission, the conduction edges of insulators other than silica lay 0.5 eV too low on silicon, on average, and 0.5 eV too high on germanium. Barriers for holes were 0.7 eV too high on average, and Al₂O₃'s and HfO₂'s on silicon 0.9 to 2.3 eV too high. Nine of the alloy channels weren't compared, SiGe among them. The channel's gap, which the barrier for electrons subtracts, is unchecked, as are the density, the permittivity and the bonds.", "properties": {}}, "caveats": ["By our own rule, a cell is partly crystallised if its cations' strongest Bragg peak is over half a perfect crystal's. Glassy ones have 0.15 to 0.4 of it, and some lie between.", "The hybrid's gaps of these glasses can miss those of real films by about 2 eV either way. Silica's is 9.9 eV against a measured 8.9 (Afanas'ev and Stesmans, 2000)."], "quench_ps": 14.1, "partly_crystallised": false, "density_g_cm3": 3.26, "optical_permittivity_zz": 3.679, "gap_ev": {"r2scan": 4.107, "hse06": 5.075, "dielectric_dependent_pbe0": 6.005, "dielectric_dependent_pbe0_with_vibrations": 5.717}, "cations": {"Sc": {"anions_around": 5.516, "median_bond_angstrom": 2.104}, "Si": {"anions_around": 4.0, "median_bond_angstrom": 1.645}}, "largest_force_left_ev_angstrom": 0.036, "structure_from_learned_potential": {"lattice_angstrom": [[11.31, 0.0, 0.0], [0.0, 11.31, 0.0], [0.0, 0.0, 11.31]], "sites_fractional": [["Sc", 0.4507, 0.1341, 0.6911], ["O", 0.3285, 0.9005, 0.9466], ["O", 0.2657, 0.5595, 0.3009], ["O", 0.3273, 0.2609, 0.7186], ["O", 0.1317, 0.8028, 0.3767], ["Sc", 0.1438, 0.9551, 0.6378], ["Sc", 0.9642, 0.745, 0.6352], ["O", 0.9411, 0.0964, 0.3633], ["O", 0.8331, 0.4026, 0.845], ["O", 0.4182, 0.7897, 0.3603], ["O", 0.178, 0.3111, 0.3968], ["Sc", 0.1952, 0.6488, 0.4422], ["Si", 0.3116, 0.0249, 0.8725], ["O", 0.5868, 0.804, 0.9152], ["O", 0.6984, 0.9474, 0.681], ["O", 0.5321, 0.5301, 0.9613], ["Si", 0.328, 0.621, 0.1867], ["Si", 0.2601, 0.1168, 0.102], ["O", 0.8576, 0.1912, 0.6583], ["Sc", 0.708, 0.2573, 0.5422], ["O", 0.9681, 0.9226, 0.5778], ["O", 0.8826, 0.8318, 0.7924], ["Sc", 0.8911, 0.5242, 0.23], ["Sc", 0.0738, 0.1784, 0.9098], ["O", 0.0094, 0.1002, 0.0574], ["Si", 0.0568, 0.9734, 0.1088], ["O", 0.2527, 0.7353, 0.1462], ["O", 0.4209, 0.3289, 0.9793], ["O", 0.2409, 0.2428, 0.1618], ["O", 0.333, 0.5071, 0.0966], ["O", 0.0659, 0.6426, 0.9373], ["Sc", 0.2127, 0.6293, 0.7184], ["Sc", 0.8192, 0.5303, 0.7207], ["O", 0.7911, 0.6841, 0.6192], ["N", 0.1927, 0.9984, 0.1705], ["N", 0.7826, 0.2833, 0.3764], ["Sc", 0.47, 0.7549, 0.5476], ["Sc", 0.925, 0.7467, 0.9543], ["O", 0.9578, 0.3907, 0.5397], ["Si", 0.373, 0.0377, 0.481], ["O", 0.4664, 0.6641, 0.1822], ["N", 0.4773, 0.978, 0.5707], ["O", 0.633, 0.8355, 0.4909], ["Sc", 0.7227, 0.471, 0.9709], ["Sc", 0.2351, 0.2933, 0.5586], ["O", 0.0313, 0.0771, 0.7511], ["O", 0.8037, 0.1398, 0.1267], ["Sc", 0.4839, 0.6728, 0.858], ["Sc", 0.9841, 0.9232, 0.3895], ["Sc", 0.5564, 0.2202, 0.0692], ["Si", 0.4871, 0.0519, 0.2304], ["O", 0.8798, 0.6726, 0.1184], ["Sc", 0.9873, 0.2707, 0.4031], ["N", 0.5898, 0.1511, 0.2436], ["O", 0.6114, 0.2088, 0.695], ["Sc", 0.1881, 0.3824, 0.2448], ["Sc", 0.2021, 0.7635, 0.9753], ["Sc", 0.7035, 0.7775, 0.7641], ["O", 0.2457, 0.9695, 0.4842], ["Sc", 0.8181, 0.812, 0.1989], ["O", 0.5448, 0.7218, 0.7053], ["O", 0.567, 0.6008, 0.5024], ["O", 0.0347, 0.3327, 0.9916], ["O", 0.6908, 0.0739, 0.4829], ["O", 0.7672, 0.6291, 0.8657], ["O", 0.8046, 0.9085, 0.0405], ["O", 0.9696, 0.9147, 0.2074], ["O", 0.0856, 0.1852, 0.5599], ["O", 0.4689, 0.4729, 0.681], ["N", 0.0024, 0.5631, 0.7099], ["O", 0.0595, 0.874, 0.9995], ["O", 0.6321, 0.0612, 0.0064], ["O", 0.6566, 0.3067, 0.9508], ["O", 0.5061, 0.9079, 0.1803], ["O", 0.6966, 0.4351, 0.6323], ["Sc", 0.0537, 0.4614, 0.8661], ["O", 0.2218, 0.4734, 0.8194], ["Si", 0.0362, 0.5027, 0.5758], ["Si", 0.0023, 0.2022, 0.6736], ["Si", 0.4584, 0.4453, 0.0537], ["O", 0.4095, 0.0917, 0.1101], ["O", 0.756, 0.5394, 0.3398], ["Si", 0.5666, 0.4746, 0.5751], ["Si", 0.627, 0.965, 0.5532], ["O", 0.5651, 0.3703, 0.4714], ["O", 0.0216, 0.6204, 0.4884], ["O", 0.8578, 0.8017, 0.3751], ["O", 0.3129, 0.6855, 0.8556], ["O", 0.1266, 0.7896, 0.6973], ["O", 0.0508, 0.2997, 0.7638], ["O", 0.6551, 0.7591, 0.2702], ["Sc", 0.93, 0.2794, 0.1207], ["Sc", 0.5081, 0.9384, 0.9829], ["O", 0.4523, 0.0637, 0.8601], ["O", 0.3665, 0.174, 0.5199], ["Si", 0.7761, 0.0482, 0.0176], ["N", 0.0068, 0.3817, 0.2489], ["Sc", 0.7286, 0.6905, 0.4413], ["O", 0.5444, 0.3977, 0.1582], ["Sc", 0.7625, 0.1219, 0.314], ["Sc", 0.7398, 0.2468, 0.8129], ["Si", 0.5167, 0.7787, 0.2551], ["Sc", 0.2593, 0.8867, 0.2989], ["N", 0.2342, 0.1208, 0.9537], ["O", 0.3931, 0.0274, 0.336], ["O", 0.2741, 0.0139, 0.736], ["O", 0.8073, 0.4209, 0.1166], ["Sc", 0.3738, 0.3911, 0.8113], ["O", 0.1813, 0.4846, 0.5698], ["O", 0.3064, 0.689, 0.571], ["Sc", 0.8677, 0.9951, 0.7246], ["Sc", 0.6546, 0.3915, 0.3132], ["O", 0.8228, 0.0961, 0.8859]]}, "structure_after_r2scan": {"lattice_angstrom": [[11.378, 0.196, 0.006], [0.196, 11.122, 0.193], [0.006, 0.193, 11.475]], "sites_fractional": [["Sc", 0.4487, 0.1315, 0.6838], ["O", 0.3263, 0.9024, 0.9432], ["O", 0.2614, 0.5566, 0.3089], ["O", 0.3365, 0.2717, 0.7093], ["O", 0.1357, 0.8053, 0.375], ["Sc", 0.1433, 0.9611, 0.6369], ["Sc", 0.9676, 0.7446, 0.6481], ["O", 0.9384, 0.1033, 0.3598], ["O", 0.8314, 0.3952, 0.8431], ["O", 0.421, 0.7854, 0.3624], ["O", 0.1669, 0.3151, 0.4008], ["Sc", 0.1965, 0.648, 0.4494], ["Si", 0.3089, 0.0313, 0.8699], ["O", 0.5868, 0.7963, 0.9111], ["O", 0.7005, 0.9485, 0.6721], ["O", 0.5283, 0.5245, 0.9778], ["Si", 0.3323, 0.6121, 0.1979], ["Si", 0.2621, 0.1229, 0.0993], ["O", 0.8564, 0.1946, 0.6544], ["Sc", 0.7004, 0.2543, 0.5397], ["O", 0.9693, 0.9241, 0.5799], ["O", 0.8797, 0.8266, 0.7995], ["Sc", 0.8829, 0.5253, 0.2191], ["Sc", 0.0691, 0.1784, 0.9063], ["O", 0.0059, 0.1036, 0.0568], ["Si", 0.0621, 0.9773, 0.1129], ["O", 0.2672, 0.7336, 0.147], ["O", 0.4231, 0.3209, 0.9897], ["O", 0.238, 0.2471, 0.1614], ["O", 0.3333, 0.4981, 0.1111], ["O", 0.0766, 0.6482, 0.9383], ["Sc", 0.2283, 0.6336, 0.7215], ["Sc", 0.8161, 0.522, 0.7153], ["O", 0.7961, 0.6877, 0.6193], ["N", 0.196, 0.0035, 0.1702], ["N", 0.7652, 0.2928, 0.3733], ["Sc", 0.47, 0.7624, 0.5452], ["Sc", 0.9437, 0.7685, 0.966], ["O", 0.9598, 0.3994, 0.5399], ["Si", 0.3695, 0.0387, 0.4756], ["O", 0.4731, 0.6396, 0.2072], ["N", 0.4783, 0.9805, 0.5636], ["O", 0.6343, 0.839, 0.4837], ["Sc", 0.7135, 0.4635, 0.9611], ["Sc", 0.2261, 0.2924, 0.562], ["O", 0.0258, 0.0742, 0.7545], ["O", 0.7908, 0.1527, 0.111], ["Sc", 0.5026, 0.6541, 0.8445], ["Sc", 0.985, 0.9239, 0.3904], ["Sc", 0.5711, 0.2081, 0.0773], ["Si", 0.4813, 0.0329, 0.2249], ["O", 0.8867, 0.683, 0.1188], ["Sc", 0.9839, 0.2764, 0.4034], ["N", 0.5988, 0.1074, 0.2376], ["O", 0.6069, 0.201, 0.6894], ["Sc", 0.1828, 0.3835, 0.2472], ["Sc", 0.2179, 0.7585, 0.9745], ["Sc", 0.7001, 0.7777, 0.7594], ["O", 0.2478, 0.9663, 0.4867], ["Sc", 0.8184, 0.8208, 0.2004], ["O", 0.5415, 0.7427, 0.699], ["O", 0.5752, 0.6038, 0.5112], ["O", 0.0335, 0.3334, 0.9863], ["O", 0.6922, 0.0773, 0.4788], ["O", 0.7141, 0.6057, 0.8363], ["O", 0.8188, 0.9132, 0.0392], ["O", 0.9747, 0.9173, 0.2092], ["O", 0.0823, 0.1771, 0.5621], ["O", 0.4822, 0.4886, 0.7045], ["N", 0.0007, 0.5617, 0.7158], ["O", 0.0738, 0.8792, 0.0057], ["O", 0.632, 0.0501, 0.9978], ["O", 0.65, 0.3007, 0.9425], ["O", 0.4836, 0.8901, 0.1721], ["O", 0.6975, 0.4229, 0.6362], ["Sc", 0.0619, 0.4676, 0.8679], ["O", 0.2284, 0.472, 0.8229], ["Si", 0.0378, 0.5071, 0.5832], ["Si", 0.9998, 0.2027, 0.6737], ["Si", 0.4576, 0.434, 0.0653], ["O", 0.4106, 0.094, 0.109], ["O", 0.7572, 0.5497, 0.3374], ["Si", 0.5672, 0.4775, 0.588], ["Si", 0.6277, 0.9667, 0.5467], ["O", 0.5538, 0.3768, 0.4854], ["O", 0.0247, 0.6329, 0.5009], ["O", 0.856, 0.8113, 0.3735], ["O", 0.3293, 0.6797, 0.8563], ["O", 0.1318, 0.7917, 0.7036], ["O", 0.0546, 0.2997, 0.7567], ["O", 0.6554, 0.764, 0.2668], ["Sc", 0.93, 0.2808, 0.114], ["Sc", 0.5064, 0.931, 0.9762], ["O", 0.4487, 0.0633, 0.8533], ["O", 0.3567, 0.1757, 0.5138], ["Si", 0.7752, 0.0519, 0.01], ["N", 0.0013, 0.3807, 0.2445], ["Sc", 0.7367, 0.6958, 0.4451], ["O", 0.5445, 0.3807, 0.1693], ["Sc", 0.7606, 0.1274, 0.3125], ["Sc", 0.7329, 0.2502, 0.8033], ["Si", 0.5163, 0.7673, 0.2574], ["Sc", 0.2632, 0.8849, 0.296], ["N", 0.2338, 0.1291, 0.9526], ["O", 0.3877, 0.0263, 0.3322], ["O", 0.2672, 0.0254, 0.7359], ["O", 0.8071, 0.4272, 0.1048], ["Sc", 0.3788, 0.3834, 0.8209], ["O", 0.182, 0.4838, 0.5748], ["O", 0.3115, 0.6867, 0.5716], ["Sc", 0.8652, 0.9957, 0.7216], ["Sc", 0.6417, 0.4172, 0.3262], ["O", 0.8202, 0.0969, 0.8788]]}, "run_times": ["r²SCAN and HSE06 on the channel's crystal in our DFT code (8 atoms): 44 s on 16 vCPUs (Intel Xeon).", "melt and quench of the insulator on the channel with PET-MAD, 10 runs (242 atoms): 646 to 1,311 s each on 16 vCPUs (AMD EPYC, Intel Xeon).", "r²SCAN relaxation of the stack in our DFT code, 10 runs (242 atoms): 276 to 660 s each on 16 vCPUs (Intel Xeon).", "melt, quench and vibrations of the glass with PET-MAD, on its energy's gradient, 6 runs (113 atoms): 3,252 to 3,648 s each on 4 vCPUs (AMD EPYC).", "r²SCAN relaxation of the glass in our DFT code, 6 runs (113 atoms): 219 to 878 s each on 16 vCPUs (AMD EPYC, Intel Xeon).", "levels of the glass in our DFT code, once with HSE06 and twice with dielectric-dependent PBE0, 6 runs (113 atoms): 248 to 478 s each on 16 vCPUs (AMD EPYC, Intel Xeon)."]}